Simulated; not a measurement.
{"formula": "(C6H8N2)(C6I2F4)", "space_group": "P-1", "property": "band gap under pressure", "method": {"name": "r²SCAN+rVV10, from cells of slightly less and more volume with the shape and atoms relaxed, at 0 K", "program": "dft", "known_error": "In our tests of r²SCAN on nine mostly stiff crystals without moments, the gap's dE/d ln V was on average 1.0 eV from the measured one and its dE/dP 7 meV per GPa, though a soft crystal's error per GPa can be many times that."}, "notes": ["Its molecules, chains or layers are only weakly bound to one another, so the modulus, and any slope per GPa, is rough.", "The slopes leave out spin–orbit coupling, which can change them.", "The remaining notes are on the crystal's structure and ground state.", "In a crystal of molecules, the gap in r²SCAN+rVV10 was typically 35 to 45% narrower than by G₀W₀ in our tests."], "structure": {"cell": {"a": 5.631, "b": 6.224, "c": 10.227, "alpha": 85.41, "beta": 76.67, "gamma": 77.61}, "sites": [["C", "2i", 0.0625, 0.2841, 0.0427], ["C", "2i", 0.0816, 0.1625, 0.5464], ["C", "2i", 0.1297, 0.9141, 0.3843], ["C", "2i", 0.1745, 0.5971, 0.905], ["C", "2i", 0.1739, 0.3354, 0.6015], ["C", "2i", 0.2337, 0.38, 0.9497], ["H", "2i", 0.0265, 0.4322, 0.6753], ["H", "2i", 0.2352, 0.8449, 0.2891], ["H", "2i", 0.2494, 0.4449, 0.5214], ["H", "2i", 0.3249, 0.2585, 0.6513], ["N", "2i", 0.2097, 0.0739, 0.4296], ["I", "2i", 0.4308, 0.7381, 0.7596], ["F", "2i", 0.1318, 0.0748, 0.0823], ["F", "2i", 0.4602, 0.2577, 0.9039]], "relaxed_in": "r²SCAN+rVV10", "starting_structure": "a measured one from the Crystallography Open Database"}, "values": {"gap_slope_with_pressure_meV_per_GPa": -129, "gap_slope_with_log_volume_eV": 1.59, "least_direct_gap_slope_with_log_volume_eV": 1.53, "hydrostatic_bulk_modulus_GPa": 12.4}, "ground_state": {"method": "r²SCAN+rVV10", "program": "dft", "energy_above_hull_meV_per_atom": 361, "band_gap_eV": 3.01, "band_gap_with_spin_orbit_eV": 2.95, "magnetic_order": "none"}, "notes_on_the_results": {"notes": ["With 2% less and more volume (steps of 0.02 in ln V), and the shape and atoms relaxed, the pressure changes by +0.27 and −0.22 GPa, which is a bulk modulus of 12.4 GPa. Each 1% of volume changes a by 0.31%, b by 0.21% and c by 0.58%, and the angles too.", "The r²SCAN+rVV10 gap changes by −34 meV when squeezed and by +30 meV when stretched, so dE/d ln V is 1.59 eV and dE/dP is −128.6 meV per GPa.", "The least direct gap changes by −32 meV when squeezed and by +29 meV when stretched, so its dE/d ln V is 1.53 eV and its dE/dP is −123.6 meV per GPa."]}, "run_times": {"this_property": ["r²SCAN+rVV10 relaxation in a fixed cell, 11 runs (28 atoms, 140 k-points): from 20 s (1 step) to 79 s (10 steps) on 16 vCPUs, summing to 10 min.", "r²SCAN+rVV10 single point with band energies, 3 runs (28 atoms, 32 k-points): from 9 s to 10 s (both of those: bands at 62 k-points) on 16 vCPUs, summing to 29 s.", "Together these used 2.8 vCPU-hours."]}}